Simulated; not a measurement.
{"formula": "LaCl3", "space_group": "P6_3/m", "property": "Seebeck coefficient against doping and temperature", "of": {"carriers": "electrons"}, "method": {"name": "Boltzmann equation at a constant relaxation time, on r²SCAN's bands with spin–orbit coupling and without rVV10", "program": "The DFT code and BoltzTraP2 26.3.1", "known_error": "In our only tests with gaps over 1 eV in r²SCAN, on three oxides and TiCoSb, whose gaps reach 2.2 eV, it fell short of all 14 measured coefficients, typically by a third."}, "notes": ["BoltzTraP2 interpolated the bands from 41 k-points that symmetry leaves distinct, and misses further points near the edges by about 2 meV.", "Each mass is that of one parabolic band with as many electrons and the same conductivity or Seebeck coefficient.", "The values without an axis are for grains of all orientations side by side.", "While one sign of carrier conducts, the coefficient depends on how the relaxation time changes with energy, and not on its length. The second set of values has scattering in proportion to the density of states, which in doped crystals missed measurements by more, nearly always falling short, and sometimes had the wrong sign.", "Doping only moves the Fermi level in the static crystal's bands, which is crude at 10²¹ per cm³. Phonon drag and polarons are left out, and whether the crystal can be so doped or so heated isn't calculated.", "The remaining notes are on the crystal's structure and ground state.", "The gap of a halide in r²SCAN+rVV10 is typically 25 to 35% too narrow, by our tests."], "caution": "Some of these results are doubtful; see the notes after them.", "structure": {"cell": {"a": 7.461, "c": 4.37}, "sites": [["La", "2c", "1/3", "2/3", 0.25], ["Cl", "6h", 0.3861, 0.0859, 0.25]], "relaxed_in": "r²SCAN+rVV10", "starting_structure": "a calculated one from the Materials Project"}, "values": {"net_doping_per_cm3": [1e+18, 1e+19, 1e+20, 1e+21], "seebeck_coefficient_microvolt_per_K": {"300 K": [-864, -666, -468, -268], "600 K": [-918, -719, -521, -322], "900 K": [-940, -742, -543, -344]}, "seebeck_coefficient_with_scattering_by_density_of_states_microvolt_per_K": {"300 K": [-854, -655, -457, -261], "600 K": [-918, -720, -522, -323], "900 K": [-942, -744, -545, -347]}, "seebeck_coefficient_by_axis_microvolt_per_K": {"a": {"300 K": [-867, -668, -470, -274], "600 K": [-930, -732, -533, -335], "900 K": [-947, -748, -550, -351]}, "c": {"300 K": [-863, -665, -466, -265], "600 K": [-910, -711, -513, -314], "900 K": [-935, -737, -538, -339]}}, "conductivity_over_relaxation_time_1e18_per_ohm_m_s": {"300 K": [0.00027, 0.0027, 0.027, 0.25], "600 K": [0.00015, 0.0015, 0.015, 0.14], "900 K": [0.00011, 0.0011, 0.011, 0.1]}, "conductivity_over_relaxation_time_by_axis_1e18_per_ohm_m_s": {"a": {"300 K": [0.00014, 0.0014, 0.014, 0.13], "600 K": [8.7e-05, 0.00087, 0.0087, 0.085], "900 K": [6.5e-05, 0.00065, 0.0065, 0.064]}, "c": {"300 K": [0.00051, 0.0051, 0.051, 0.49], "600 K": [0.00027, 0.0027, 0.027, 0.26], "900 K": [0.00019, 0.0019, 0.019, 0.18]}}, "fermi_level_above_the_conduction_band_bottom_eV": {"300 K": [-0.23, -0.17, -0.11, -0.05], "600 K": [-0.49, -0.37, -0.25, -0.13], "900 K": [-0.77, -0.59, -0.41, -0.23]}, "conductivity_mass_in_electron_masses": {"300 K": [110, 110, 110, 110], "600 K": [190, 190, 190, 200], "900 K": [270, 270, 270, 270]}, "seebeck_mass_in_electron_masses": {"300 K": [18, 18, 18, 17], "600 K": [13, 13, 13, 13], "900 K": [11, 11, 11, 10]}, "highest_power_factor_over_relaxation_time_1e10_W_per_m_K2_s": {"300 K": 1.8, "600 K": 1.5, "900 K": 1.2}, "doping_at_that_power_factor_per_cm3": {"300 K": 1e+21, "600 K": 1e+21, "900 K": 1e+21}, "seebeck_coefficient_at_that_power_factor_microvolt_per_K": {"300 K": -268, "600 K": -322, "900 K": -344}, "gap_of_these_bands_eV": 4.34}, "ground_state": {"method": "r²SCAN+rVV10", "program": "dft", "energy_above_hull_meV_per_atom": 0, "magnetic_order": "none"}, "notes_on_the_results": {"notes": ["The electrons are so heavy that they may hop rather than move in bands, which the calculation assumes.", "The bands have a gap of 4.34 eV, against a gap of 4.42 eV without spin–orbit coupling. r²SCAN puts empty f bands too low and filled ones too high, so these results would be unreliable if the narrow f bands of La lay near a band edge, which this calculation doesn't tell.", "Within 0.3 eV of their bottom, the conduction bands have minima at A (one valley, shared by 2 bands), at Γ (one valley, 0.04 eV higher), at Γ (one valley, 0.07 eV higher), at H (2 valleys, 0.07 eV higher) and further off at other points. Valleys with a barrier of under 15 meV between them count as one.", "The highest power factor is sought among the dopings of 10¹⁷ to 10²¹ per cm³ that give the coefficient the carriers' own sign, and leave the Fermi level within 0.5 eV of the gap. At 300, 600 and 900 K it is still rising at one of those limits.", "The remaining notes are on the crystal's structure and ground state.", "Learned potentials relaxed some other structures of this formula and put them higher, and DFT didn't calculate them, so one may still be lower."]}, "run_times": {"this_property": ["r²SCAN single point, 2 runs (8 atoms): 5 s (54 k-points) and 7 s (225 k-points) on 4 vCPUs (AMD EPYC).", "r²SCAN single point with band energies, 2 runs (8 atoms, 54 k-points): 6 s (bands at 13 k-points) and 10 s (bands at 50 k-points) on 4 vCPUs (AMD EPYC).", "r²SCAN+SOC single point with band energies, 2 runs (8 atoms, 54 k-points): 8 s (bands at 25 k-points) and 8 s (bands at 56 k-points) on 16 vCPUs (AMD EPYC).", "BoltzTraP2, band interpolation and Boltzmann transport (8 atoms, 16 bands, 41 irreducible k-points): 6 s on 4 vCPUs (Intel Xeon).", "BoltzTraP2, band interpolation and search for valleys (8 atoms, 16 bands, 41 irreducible k-points): 3 s on 4 vCPUs (Intel Xeon).", "Together these used 6.7 vCPU-minutes."]}}